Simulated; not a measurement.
{"formula": "Sr2ZnPtO6", "space_group": "I4/m", "property": "magnetic ground state among collinear orders", "method": {"name": "r²SCAN", "program": "dft", "known_error": "On oxides and halides that come out as metals without a U in our tests, it told rightly whether a magnet has a net moment or is an antiferromagnet in 25 of 44, and gave moments to 32 of 38 that have no magnetic order. Its competing phases and elements may have used any of our builds. Put on one zero, their energies agreed within 0.13 meV per atom in nine of ten, but about one magnetic run in fifty ended in another state."}, "notes": ["The moments are spins alone, and a site's is that within a sphere whose radius is about 0.4 of its atom's shortest bond.", "A label such as O1 counts that element's sites, in the structure's order.", "The values with spin–orbit coupling rest on a further run, with no atom moved and the spins started along c. All the others leave it out.", "Without a U, r²SCAN can turn an insulating oxide or halide with moments into a metal.", "The magnetic orders were compared without spin–orbit coupling, which is strong on Pt, and can change which is lowest.", "r²SCAN can give a metal moments that are too large, or that the real one lacks, and can choose the wrong order."], "caution": "Some of these results are doubtful; see the notes after them.", "values": {"magnetic_order": "ferromagnetic", "kind_of_order_is_decided_in_this_method": true, "net_moment_μB_per_formula_unit": 2.0, "magnetisation_T": 0.19, "site_moments_μB": {"Pt": 0.59, "O1": 0.18, "O2": 0.19}, "spin_polarisation_at_fermi_level_percent": -100, "whole_band_gap_of_the_insulating_spin_eV": 2.15, "with_spin_orbit": {"sizes_of_spin_moments_μB": {"Pt": 0.45, "O": 0.14}, "net_spin_moment_μB_per_formula_unit": 1.51}, "without_it_on_the_same_k_points": {"sizes_of_spin_moments_μB": {"Pt": 0.59, "O": 0.19}, "net_spin_moment_μB_per_formula_unit": 2.0}, "list_of_orders": [{"order": "parallel spins", "energy_meV_per_magnetic_atom": 0}, {"order": "spins opposed in 1/4 of the Pt–Pt pairs at 5.53 Å and 1/4 at 5.63 Å", "energy_meV_per_magnetic_atom": 12.9}, {"order": "spins opposed in half of the Pt–Pt pairs at 5.53 Å and half at 5.63 Å", "energy_meV_per_magnetic_atom": 18.7}, {"order": "spins opposed in all of the Pt–Pt pairs at 5.53 Å and half at 5.63 Å", "energy_meV_per_magnetic_atom": 41}]}, "structure": {"cell": {"a": 5.529, "c": 8.111}, "sites": [["Sr", "4d", 0, 0.5, 0.25], ["Zn", "2a", 0, 0, 0], ["Pt", "2b", 0, 0, 0.5], ["O", "4e", 0, 0, 0.2579], ["O", "8h", 0.2083, 0.3026, 0]], "relaxed_in": "r²SCAN", "starting_structure": "a calculated one from the Open Quantum Materials Database"}, "ground_state": {"method": "r²SCAN", "program": "dft", "energy_above_hull_meV_per_atom": 34}, "notes_on_the_results": {"notes": ["By their coarse meshes of k-points, the list's energies can be several meV off.", "The polarisation is averaged over about 0.1 eV, and is negative since it favours the minority spin.", "This is the lowest state found from eight collinear starts. The list's distances and energies, per Pt, are from rougher runs with fewer k-points, on the structure relaxed from parallel spins. With the two compared states relaxed and with the full k-points, the best other state of short period (spins opposed in half of the pairs at 5.53 Å and half at 5.63 Å) lies 10.9 meV per Pt higher. An order that turns over less often, as with two layers up and two down, or unevenly, as with one spin in four, lies closer to parallel spins, at +7.9 meV per Pt with the full k-points, but isn't counted as the best other state. The list leaves out further states, from +57 up.", "The best other state, which lay at +18.7 meV per Pt in the rougher runs, has relaxed into a structure that differs from the ground state's by a strain of up to 2.2% and shifts of up to 0.27 Å. A start with parallel spins that is relaxed from there reaches no clearly lower form.", "It is a half-metal, with its gap in the majority spin.", "By the formula's charges, its Pt has four 5d electrons, and in an octahedron spin–orbit coupling usually leaves such an ion with no moment (J = 0). So the real crystal may well have no moments on Pt, and no order of them. In our tests K₂OsBr₆ and Ba₂YIrO₆ kept their moments even with the coupling, though both are really non-magnetic (Warzanowski et al., doi:10.1103/PhysRevB.108.125120, 2023; and Hammerath et al., arXiv:1707.06027, 2017)."]}}